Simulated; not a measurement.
{"formula": "Ni15Cu4Ge", "space_group": "P4/mmm", "property": "Bader charges", "method": {"name": "r²SCAN, with Bader's analysis of the density", "program": "our DFT code", "known_error": "In our tests on over 100 crystals, our DFT code's and VASP's mean charges of an element differed by 0.01 e in the median, and by about 0.3 e at most, in perchlorates, where our DFT code's match a calculation with all the electrons."}, "notes": ["Sites are numbered by element in the order of the structure's list, and are given only where an element's atoms differ by 0.05 e or more.", "A Bader charge is not an oxidation state: in a salt it's usually smaller, and in an alloy it also counts how the atoms share the space.", "Our own script averages the atoms' charges, and gives any maximum of the density on a bond between two like atoms of a non-metal or metalloid to those atoms.", "Electrons between the atoms, as in an electride, count as an atom's unless the density has a maximum there.", "The remaining notes are on the crystal's structure and ground state.", "r²SCAN can give a metal moments that are too large, or that the real one lacks, and can choose the wrong order."], "caution": "The crystal's structure or ground state is in some doubt; see the notes after the results.", "structure": {"cell": {"a": 3.515, "c": 17.44}, "sites": [["Ni", "1a", 0, 0, 0], ["Ni", "2e", 0, 0.5, 0.5], ["Ni", "2g", 0, 0, 0.201], ["Ni", "2g", 0, 0, 0.4005], ["Ni", "4i", 0, 0.5, 0.1011], ["Ni", "4i", 0, 0.5, 0.3007], ["Cu", "2h", 0.5, 0.5, 0.2015], ["Cu", "2h", 0.5, 0.5, 0.4002], ["Ge", "1c", 0.5, 0.5, 0]], "relaxed_in": "r²SCAN", "starting_structure": "a calculated one from the Alexandria database"}, "values": {"mean_charges_e": {"Ni": -0.03, "Cu": 0.05, "Ge": 0.21}, "charges_of_unlike_sites_e": {"Ni1": -0.08, "Ni2": -0.01, "Ni3": -0.01, "Ni4": -0.02, "Ni5": -0.04, "Ni6": -0.02}, "mean_basin_volumes_Å3": {"Ni": 10.8, "Cu": 10.5, "Ge": 12.2}}, "ground_state": {"method": "r²SCAN", "program": "our DFT code", "energy_above_hull_meV_per_atom": 51, "magnetic_order": "ferromagnetic", "kind_of_order_is_decided_in_this_method": false}, "notes_on_the_results": {"notes": ["The remaining notes are on the crystal's structure and ground state.", "The magnetic order is undecided, since the lowest states are too close to rank with confidence."]}, "run_times": {"this_property": ["Our DFT code, r²SCAN single point with Bader charges (20 atoms, 968 k-points, spin-polarised): 5.2 min on 16 vCPUs (Intel Xeon)."]}}